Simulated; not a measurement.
{"formula": "Sr2Ga", "space_group": "Cmcm", "property": "electric field gradients and quadrupole couplings", "method": {"name": "r²SCAN", "program": "dft", "known_error": "In our tests on 74 crystals, none a known magnet or with a U, 83 quadrupole couplings lay typically 10% from the measured ones, but small ones can be far off, and in four salts with nearly degenerate d orbitals Fe's Mössbauer splittings were mostly 1.6 to 3 times too large."}, "notes": ["The gradients are for atoms at rest. Vzz is the tensor's principal value of largest size. A coupling is the size of eQVzz/h, for the isotope's tabulated quadrupole moment Q (Stone, IAEA, INDC(NDS)-0833, 2021). A site's number counts its element's sites in the structure's order.", "The gradients are those of the magnetic state, whose order, uneven filling of the orbitals or slight distortion can give a site a gradient or an asymmetry that the structure's symmetry forbids. Where it makes a site's atoms differ, the largest is given. An NQR line leaves out the hyperfine field of that order, which would split it."], "caution": "Some of these results are doubtful; see the notes after them.", "structure": {"cell": {"a": 4.859, "b": 21.89, "c": 4.466}, "sites": [["Sr", "4c", 0, 0.0737, 0.25], ["Sr", "4c", 0, 0.3109, 0.25], ["Ga", "4c", 0, 0.469, 0.25]], "relaxed_in": "r²SCAN", "starting_structure": "a calculated one from the Alexandria database"}, "values": {"sites": {"Sr1": {"Vzz_1e21_V_per_m2": 3.09, "asymmetry": 0.39, "isotope": "87Sr", "quadrupole_coupling_size_MHz": 22.8, "highest_NQR_line_MHz": 3.75}, "Sr2": {"Vzz_1e21_V_per_m2": -2.6, "asymmetry": 0.66, "isotope": "87Sr", "quadrupole_coupling_size_MHz": 19.2, "highest_NQR_line_MHz": 3.08}, "Ga": {"Vzz_1e21_V_per_m2": 3.66, "asymmetry": 0.57, "Vzz_axis": "along b", "isotope": "69Ga", "quadrupole_coupling_size_MHz": 15.1, "highest_NQR_line_MHz": 7.95}}}, "ground_state": {"method": "r²SCAN", "program": "dft", "energy_above_hull_meV_per_atom": null, "magnetic_order": "antiferromagnetic"}, "notes_on_the_results": {"notes": ["By Löwdin's projections, Ga's p orbital along the axis of Vzz holds 0.79 electrons, and the two across it 0.81 each on average. These counts move charge from anions to cations, so they compare only between sites with like neighbours, and to about 0.03 electron. In our tests an imbalance of under 0.2 electron followed the gradient poorly.", "At Sr1 and Sr2, a coarser mesh of k-points may change the gradient by up to a quarter, or by 0.04 × 10²¹ V/m² where it is small.", "The remaining notes are on the crystal's structure and ground state.", "Each spin is spread over several atoms or lies between them. The spin density's absolute value adds up to 0.76 μB per formula unit, and the moments within atomic spheres, without their signs, to 0.01. The state that counts as parallel spins has a net moment of 0.20 μB per formula unit, though part of that state's own spin density is opposed, so that its absolute value adds up to 0.68. DFT often gives a metal weak moments that the real one lacks, so this one's may not be real.", "In its magnetic order, a distortion shifts atoms by up to 0.01 Å, which is averaged out in the structure that is given."]}, "run_times": {"this_property": ["r²SCAN single point with electric field gradients, 2 runs (12 atoms, spin-polarised): 5.6 min (192 k-points) and 36 min (400 k-points) on 4 vCPUs (Intel Xeon).", "r²SCAN single point with electric field gradients, 2 runs (12 atoms, spin-polarised): 2.6 min (192 k-points) and 5.1 min (400 k-points) on 16 vCPUs (Intel Xeon).", "r²SCAN single point (12 atoms, 216 k-points, spin-polarised): 7.0 min on 4 vCPUs (Intel Xeon).", "r²SCAN single point (12 atoms, 216 k-points, spin-polarised): 3.2 min on 16 vCPUs (Intel Xeon).", "Together these used 6.1 vCPU-hours."]}}